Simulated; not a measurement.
{"formula": "BaPdSnGe2", "space_group": "I4mm", "property": "plasma frequency and Fermi velocity", "method": {"name": "r²SCAN", "program": "The DFT code and BoltzTraP2 26.3.1", "known_error": "In our tests on 28 metals, its plasma frequencies missed the measured ones by 13% in the median and were mostly too high, most of all in the magnets Fe and FeSn, at 1.7 and 2.6 times the measured."}, "notes": ["BoltzTraP2 interpolated the bands from 399 irreducible k-points. The sums over the Fermi surface are at 300 K, without spin–orbit coupling. The plasma frequency is Drude's, unscreened. All electrons are taken to have one mean free path λ, which isn't calculated. Correlations that make electrons heavier are left out."], "structure": {"cell": {"a": 4.731, "c": 10.586}, "sites": [["Ba", "2a", 0, 0, 0], ["Pd", "2a", 0, 0, 0.3473], ["Sn", "2a", 0, 0, 0.6059], ["Ge", "4b", 0, 0.5, 0.2559]], "relaxed_in": "r²SCAN", "starting_structure": "a calculated one from the Open Quantum Materials Database"}, "values": {"plasma_frequency_eV": 5.13, "rms_fermi_velocity_1e5_m_per_s": 8.37, "resistivity_times_mean_free_path_1e-16_ohm_m2": 16.4, "lowest_plasma_frequency_eV": 4.09, "highest_plasma_frequency_eV": 5.58, "resistivity_times_mean_free_path_along_best_axis_1e-16_ohm_m2": 14.5, "resistivity_times_mean_free_path_along_worst_axis_1e-16_ohm_m2": 22.5}, "ground_state": {"method": "r²SCAN", "program": "dft", "energy_above_hull_meV_per_atom": 21, "magnetic_order": "none"}, "notes_on_the_results": {"notes": ["The plasma frequency is 5.58 eV in the ab plane and 4.09 along c, with a root mean square of 5.13. On their own k-mesh, these sums have 0.34 states per eV and atom at the Fermi level.", "The resistivity times λ is 14.5 × 10⁻¹⁶ Ω m² in the ab plane and 22.5 along c, with a harmonic mean of 16.4."]}, "run_times": {"this_property": ["r²SCAN single point with band energies, 4 runs (5 atoms, 400 k-points): from 18 s (bands at 66 k-points) to 41 s (bands at 320 k-points) on 4 vCPUs (AMD EPYC), summing to 2.1 min.", "r²SCAN single point with band energies (5 atoms, 400 k-points, bands at 399 k-points): 11 s on 16 vCPUs (AMD EPYC).", "BoltzTraP2, band interpolation and Boltzmann transport, 3 runs (5 atoms, 3 bands): from 8 s (66 irreducible k-points) to 8 s (399 irreducible k-points) on 4 vCPUs (AMD EPYC), summing to 24 s.", "Together these used 13 vCPU-minutes."]}}